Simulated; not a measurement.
{"formula": "LiTlPbF6", "space_group": "P312", "property": "refractive index and optical absorption", "method": {"name": "r²SCAN by independent particles, moved to HSE06's gap, without excitons, local fields, phonons or spin–orbit coupling", "program": "dft", "known_error": "In our tests on 54 crystals with direct gaps over 1.2 eV, it missed the refractive index measured below the gap by 3% on average, while Abbe numbers were about a quarter too high, and absorption near the edge was often only half the measured."}, "notes": ["The onsets rest on HSE06's gap, which is too narrow in such halides, and leave out excitons, which lower a real edge and so take back part of that error. In our tests on five, that gap lay from 1.5 eV under the measured edge of absorption to 0.3 above it.", "The remaining notes are on the crystal's structure and ground state.", "The gap of a halide in r²SCAN is typically 25 to 35% too narrow, by our tests."], "caution": "Some of these results are doubtful; see the notes after them.", "values": {"refractive_index_at_long_wavelengths": 1.66, "electronic_permittivity": 2.75, "refractive_index_at_589_nm": 1.69, "birefringence_at_long_wavelengths": 0.003, "birefringence_at_589_nm": 0.001, "abbe_number": 28, "onset_of_direct_absorption_at_1_per_μm_eV": 4.45, "onset_above_band_gap_eV": 0.35, "onset_of_direct_absorption_at_10_per_μm_eV": 4.58, "direct_absorption_at_589_nm_per_μm": 0, "efficiency_of_an_ideal_solar_cell_0.5_μm_thick_by_direct_absorption_percent": 0.0}, "structure": {"cell": {"a": 5.482, "c": 5.301}, "sites": [["Li", "1a", 0, 0, 0], ["Tl", "1c", "1/3", "2/3", 0], ["Pb", "1f", "2/3", "1/3", 0.5], ["F", "6l", 0.0168, 0.3164, 0.2187]], "relaxed_in": "r²SCAN", "starting_structure": "a calculated one from the Alexandria database"}, "ground_state": {"method": "r²SCAN", "program": "dft", "energy_above_hull_meV_per_atom": 51, "magnetic_order": "none"}, "notes_on_the_results": {"notes": ["Every transition is moved up by 0.99 eV, which makes the least direct gap 4.45 eV, as in HSE06. The band gap in HSE06 is 4.10 eV, and without phonons nothing is absorbed between the two.", "The transition across r²SCAN's least direct gap, at A, is allowed: its Kane energy 2|p|²/m is 1.69 eV, as a mean over polarisations (0.00 across c and 5.1 along c).", "The polarisations' onsets lie close together: their spread, from where one reaches 1 per μm to where all do, is 0.01 eV.", "Up to 11 eV, the mean ε₂, smoothed by 0.1 eV, has peaks of 1.9 at 4.9 eV, 4.4 at 8.2 eV and 2.1 at 9.9 eV.", "Spin–orbit coupling, which is left out, narrows the least direct gap by 0.19 eV, and may move the onsets by as much."]}, "run_times": {"this_property": ["HSE06 single point with band energies (9 atoms, 4×4×4 k-mesh, bands at 2 k-points): 16 s on 16 vCPUs (AMD EPYC).", "r²SCAN single point with independent-particle optics (9 atoms, 150 k-points, 66 bands, k·p interpolation between the k-points): 29 s on 4 vCPUs (Intel Xeon).", "r²SCAN single point with independent-particle optics (9 atoms, 150 k-points, 1 k-point for the optics, 16 empty bands): 8 s on 4 vCPUs (AMD EPYC).", "Together these used 6.7 vCPU-minutes."]}}